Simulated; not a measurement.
{"formula": "Sc3InSn2", "space_group": "C2/c", "property": "plasma frequency and Fermi velocity", "method": {"name": "r²SCAN", "program": "The DFT code and BoltzTraP2 26.3.1", "known_error": "In our tests on 28 metals, its plasma frequencies missed the measured ones by 13% in the median and were mostly too high, most of all in the magnets Fe and FeSn, at 1.7 and 2.6 times the measured."}, "notes": ["BoltzTraP2 interpolated the bands from 4726 irreducible k-points. The sums over the Fermi surface are at 300 K, without spin–orbit coupling. The plasma frequency is Drude's, unscreened. All electrons are taken to have one mean free path λ, which isn't calculated. Correlations that make electrons heavier are left out."], "values": {"plasma_frequency_eV": 2.49, "rms_fermi_velocity_1e5_m_per_s": 2.65, "resistivity_times_mean_free_path_1e-16_ohm_m2": 23.4, "lowest_plasma_frequency_eV": 2.07, "highest_plasma_frequency_eV": 2.98, "resistivity_times_mean_free_path_along_best_axis_1e-16_ohm_m2": 16.9, "resistivity_times_mean_free_path_along_worst_axis_1e-16_ohm_m2": 34.8}, "structure": {"cell": {"a": 15.679, "b": 5.975, "c": 5.972, "beta": 101.68}, "sites": [["Sc", "4e", 0, 0.1168, 0.25], ["Sc", "8f", 0.1691, 0.3791, 0.5835], ["In", "4e", 0, 0.6123, 0.25], ["Sn", "8f", 0.1638, 0.1191, 0.0693]], "relaxed_in": "r²SCAN", "starting_structure": "a calculated one from the Alexandria database"}, "ground_state": {"method": "r²SCAN", "program": "dft", "energy_above_hull_meV_per_atom": 107, "magnetic_order": "none"}, "notes_on_the_results": {"notes": ["The plasma frequency is 2.98 eV at 4° from [10−1], 2.32 along b and 2.07 at 23° from the normal to the ab plane, with a root mean square of 2.49. On their own k-mesh, these sums have 0.77 states per eV and atom at the Fermi level.", "The resistivity times λ is 16.9 × 10⁻¹⁶ Ω m² at 19° from a, 24.7 along b and 34.8 at 19° from the normal to the ab plane, with a harmonic mean of 23.4."]}, "run_times": {"this_property": ["r²SCAN single point with band energies, 11 runs (12 atoms, 160 k-points): from 14 s (bands at 85 k-points) to 74 s (bands at 1,664 k-points) on 16 vCPUs, summing to 7.5 min.", "BoltzTraP2, band interpolation and Boltzmann transport, 4 runs (12 atoms): from 4 s (7 bands, 85 irreducible k-points) to 20 s (8 bands, 1,664 irreducible k-points) on 4 vCPUs (AMD EPYC), summing to 35 s.", "BoltzTraP2, band interpolation and Boltzmann transport (12 atoms, 8 bands, 4,726 irreducible k-points): 54 s on 32 vCPUs (AMD EPYC).", "Together these used 2.5 vCPU-hours."]}}